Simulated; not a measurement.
{"material": "amorphous SiO₂/largely crystalline HfO₂ with an oxide layer of 75% Sc and 25% Be", "family": "dipole layers between amorphous silica and largely crystalline hafnia", "design": {"dopant": "Be", "codopant": "Sc", "share": 75}, "added_cations_1e14_per_cm2": {"Be": 1.81, "Sc": 5.44}, "method": "Learned potentials made this structure. NEP89 quenched the two films, and PET-MAD relaxed them, and then, with every mass set to 25 u, melted the middle of the stack at 5000 K, held it at 3200 K for 4.5 ps, cooled it to 1400 K in 9 ps and then to 100 K, and relaxed it. r²SCAN at 500 eV (PAW, Γ point, dipole correction) then relaxed it for up to 12 steps, towards 0.12 eV/Å. Atoms tagged 0 stayed where the potentials put them, and those tagged 2 moved as one body. The undoped stacks' and crystalline oxides' values were calculated beforehand in the DFT code, with the same PAW files. A threshold shift is the vacuum step of a blank, which is the same stack with a layer of HfO₂, less this stack's.", "check_against_measurements": "This method missed its check: for six elements, differences between mean shifts were 0.32 V off, where 0.25 was allowed and predicting no change gives 0.44. That supports a large change's direction, and not its size. The other quantities are unchecked. No measured shift was compared for Be. Measured with Sc alone, in other stacks: −0.05 V for a whole film of its oxide, with fixed charge taken out (Adachi et al., ECS Transactions 11(4), 157, 2007).", "limits": "There is no silicon channel, gate metal or fixed charge, and the layer was put at the interface by hand. The potentials have no explicit long-range electrostatics. PET-MAD's energies favour large dipoles more than r²SCAN's do, so it probably exaggerates differences between layers. The slab's free faces can set its gap. The melt's height is fixed by an assumed volume for each oxide, which the added thickness mostly repeats.", "note": "This is one small glass. Its step scatters from glass to glass by 0.6 to 1.2 V, depending on the layer, so only the mean of many is a prediction. A state's shares are as the DFT code divides it among the atoms, and another division would give other shares.", "zero_of_the_shifts": "The blank only adds HfO₂ to HfO₂, which should shift nothing, yet its vacuum step lies 0.26 ± 0.05 V from that of the stack with no layer, for an unknown cause. So the zero of these shifts is unsure by about that much, and those from the blank were mostly more negative than the measured ones. This layer's mean shift is negative from the blank and positive from the stack with no layer, so the calculation doesn't show which way it moves a threshold.", "threshold_shift_of_all_cells_V": {"mean": -0.103, "standard_error": 0.061, "cells": 128, "mean_from_the_stack_with_no_layer": 0.162}, "r2SCAN": {"vacuum_step_hafnia_less_silica_eV": -2.256, "slab_gap_eV": 3.563, "highest_filled_state_shares": {"O": 0.95, "Si": 0.04, "Hf": 0.0, "Sc": 0.0, "Be": 0.0}, "lowest_empty_state_shares": {"O": 0.31, "Si": 0.01, "Hf": 0.26, "Sc": 0.42, "Be": 0.0}, "threshold_shift_V": 0.638, "largest_force_left_eV_per_angstrom": 0.074, "dopants": {"Be": {"effective_coordination_number": 3.4, "oxygen_bond_angstrom": 1.588, "share_of_its_oxygens_on_Si": 0.57, "share_of_its_oxygens_on_Hf": 0.43}, "Sc": {"effective_coordination_number": 4.39, "oxygen_bond_angstrom": 2.073, "share_of_its_oxygens_on_Si": 0.58, "share_of_its_oxygens_on_Hf": 0.62}}, "Si_O_Si_bridges": 39, "oxygens_on_one_Si": 19, "O_O_bonds": 0}, "structure_from_the_learned_potentials": {"cell_angstrom": [10.5, 10.5, 29.0], "elements": "O O O O O O Si Si O Si Si O Si Si O O O Si O O O O O Si O Si O O O O O O Si O O Si Si Si O Si O O O O Si O O O Si O O Si Si Si O Si O O O Si O Si O O O Si O O O Si O O O Hf O Hf O O Hf O O O O O Hf Hf O O O O O O Hf O Hf O O O O Hf O O O O O O Hf Hf Hf Hf O O Hf O O O Hf Hf O O O Hf O O O Hf Hf Hf O Hf O O O Hf Hf O O Hf O O O O O Hf Sc Sc Be O Sc O O O O O O Be O Sc Sc O Sc O O", "tags": "0100101101011100000011111000011001011101100101010000111000100011111111112112211222121222121121121111222111121211222221222121222221211211121121111111111111111111111", "positions_angstrom": [[6.141, 8.973, 7.66], [9.146, 3.498, 11.139], [9.391, 1.949, 9.42], [10.166, 5.298, 6.614], [0.975, 7.966, 10.354], [6.963, 2.756, 8.772], [8.303, 3.276, 9.665], [7.334, 6.24, 13.683], [1.742, 6.793, 5.842], [4.761, 9.372, 10.962], [8.683, 5.002, 7.22], [8.811, 0.534, 11.534], [8.569, 0.949, 13.077], [1.251, 5.605, 13.388], [5.403, 3.307, 6.814], [3.148, 7.397, 8.018], [1.824, 9.548, 8.343], [3.17, 6.574, 6.614], [3.683, 3.306, 8.792], [4.172, 9.455, 9.409], [4.132, 8.321, 12.027], [1.933, 2.487, 15.079], [8.973, 8.047, 11.31], [2.629, 3.474, 10.036], [7.039, 6.658, 10.132], [0.199, 6.823, 6.364], [8.494, 9.266, 6.936], [4.538, 7.1, 5.885], [6.724, 8.22, 5.364], [2.784, 2.124, 10.926], [4.702, 0.4, 11.508], [7.877, 6.436, 6.998], [0.592, 8.653, 8.93], [1.005, 3.574, 9.827], [10.077, 9.801, 9.413], [9.036, 0.452, 9.883], [10.392, 7.229, 11.28], [3.724, 1.54, 12.099], [7.638, 0.006, 9.174], [7.344, 7.844, 11.174], [4.584, 2.765, 12.694], [3.407, 5.007, 6.865], [8.854, 4.558, 8.793], [10.22, 5.797, 10.639], [5.357, 8.448, 6.303], [6.95, 7.419, 12.686], [4.016, 9.436, 6.645], [0.678, 4.339, 12.489], [8.147, 7.855, 6.154], [7.968, 3.675, 6.534], [6.979, 1.038, 6.826], [7.304, 10.127, 7.647], [2.895, 6.14, 16.673], [6.034, 5.391, 10.18], [3.385, 0.641, 15.83], [4.506, 4.257, 7.781], [0.11, 7.644, 7.766], [5.345, 5.358, 8.694], [6.385, 9.073, 10.863], [3.329, 9.028, 8.093], [9.567, 7.525, 5.386], [6.842, 2.643, 7.162], [8.52, 6.75, 14.726], [9.91, 2.724, 16.389], [0.409, 7.07, 12.874], [2.168, 0.923, 14.687], [2.918, 4.879, 10.711], [2.98, 7.219, 15.503], [6.916, 4.06, 10.585], [0.057, 4.246, 10.956], [8.774, 10.076, 14.003], [7.847, 4.808, 13.182], [10.407, 3.562, 23.634], [10.447, 9.219, 18.248], [1.349, 8.138, 19.067], [10.405, 10.252, 22.108], [5.156, 9.134, 21.821], [6.972, 5.175, 20.01], [5.187, 6.034, 19.33], [5.155, 6.412, 21.622], [5.156, 3.882, 21.812], [6.903, 3.563, 23.631], [7.013, 7.818, 16.835], [8.655, 9.138, 21.816], [5.21, 1.069, 19.41], [6.905, 5.001, 22.102], [10.408, 6.368, 23.574], [10.403, 1.119, 23.585], [7.038, 2.334, 19.01], [1.654, 9.132, 21.817], [0.002, 5.339, 19.831], [5.197, 9.212, 14.67], [1.654, 7.66, 23.205], [10.403, 10.487, 19.99], [3.326, 2.808, 16.476], [8.656, 3.887, 21.82], [7.448, 1.054, 15.833], [8.689, 0.062, 17.952], [5.959, 5.112, 17.625], [7.279, 5.959, 16.362], [5.163, 1.161, 21.624], [8.655, 6.415, 21.619], [3.402, 8.808, 23.636], [3.325, 0.467, 19.812], [3.445, 5.203, 20.049], [9.881, 8.972, 16.298], [7.107, 9.021, 18.369], [1.655, 2.413, 23.21], [8.663, 6.142, 19.494], [5.155, 7.662, 23.208], [4.634, 2.443, 18.106], [1.959, 2.883, 18.05], [10.408, 4.999, 22.102], [3.406, 6.366, 23.578], [1.66, 6.41, 21.62], [10.404, 8.81, 23.632], [3.405, 10.247, 22.107], [5.402, 0.216, 15.801], [6.905, 6.369, 23.576], [6.906, 8.811, 23.634], [8.656, 1.167, 21.624], [1.481, 1.338, 19.306], [1.657, 3.88, 21.816], [6.115, 7.736, 19.443], [3.407, 3.56, 23.633], [3.406, 4.998, 22.103], [8.654, 7.665, 23.204], [5.157, 2.415, 23.206], [3.408, 1.118, 23.577], [8.657, 1.318, 19.548], [1.651, 1.16, 21.627], [7.561, 3.795, 15.604], [5.21, 5.414, 11.618], [6.906, 10.253, 22.109], [9.628, 0.74, 15.873], [8.875, 8.048, 19.007], [0.531, 5.235, 14.785], [8.656, 2.414, 23.211], [6.932, 10.438, 20.008], [10.198, 2.574, 19.302], [6.91, 1.12, 23.585], [3.527, 4.716, 16.234], [2.8, 0.781, 13.214], [1.852, 6.312, 19.39], [9.774, 8.388, 14.47], [0.146, 3.942, 17.795], [6.961, 2.319, 14.956], [5.56, 10.299, 17.778], [6.318, 3.57, 12.425], [1.44, 5.674, 17.469], [9.606, 1.901, 13.947], [8.829, 5.343, 17.642], [3.613, 6.705, 18.075], [7.194, 1.864, 13.33], [6.011, 6.142, 14.649], [3.644, 5.422, 11.855], [0.835, 0.036, 14.857], [9.54, 3.834, 14.561], [6.425, 3.148, 17.283], [2.837, 5.884, 13.139], [4.331, 7.591, 13.941], [0.866, 0.409, 17.648], [5.37, 2.356, 15.597]]}, "structure_after_r2SCAN": {"cell_angstrom": [10.5, 10.5, 29.0], "elements": "O O O O O O Si Si O Si Si O Si Si O O O Si O O O O O Si O Si O O O O O O Si O O Si Si Si O Si O O O O Si O O O Si O O Si Si Si O Si O O O Si O Si O O O Si O O O Si O O O Hf O Hf O O Hf O O O O O Hf Hf O O O O O O Hf O Hf O O O O Hf O O O O O O Hf Hf Hf Hf O O Hf O O O Hf Hf O O O Hf O O O Hf Hf Hf O Hf O O O Hf Hf O O Hf O O O O O Hf Sc Sc Be O Sc O O O O O O Be O Sc Sc O Sc O O", "tags": "0100101101011100000011111000011001011101100101010000111000100011111111112112211222121222121121121111222111121211222221222121222221211211121121111111111111111111111", "positions_angstrom": [[6.141, 8.973, 7.66], [9.156, 3.477, 11.154], [9.391, 1.949, 9.42], [10.166, 5.298, 6.614], [0.992, 7.958, 10.34], [6.963, 2.756, 8.772], [8.312, 3.273, 9.651], [7.49, 6.356, 13.64], [1.742, 6.793, 5.842], [4.849, 9.468, 10.906], [8.683, 5.002, 7.22], [8.869, 0.516, 11.519], [8.751, 1.028, 13.037], [1.38, 5.67, 13.381], [5.403, 3.307, 6.814], [3.148, 7.397, 8.018], [1.824, 9.548, 8.343], [3.17, 6.574, 6.614], [3.683, 3.306, 8.792], [4.172, 9.455, 9.409], [4.238, 8.5, 12.052], [2.403, 2.71, 14.961], [9.002, 8.035, 11.375], [2.651, 3.498, 10.049], [7.094, 6.677, 10.105], [0.199, 6.823, 6.364], [8.494, 9.266, 6.936], [4.538, 7.1, 5.885], [6.724, 8.22, 5.364], [2.827, 2.16, 10.952], [4.878, 0.529, 11.345], [7.877, 6.436, 6.998], [0.592, 8.653, 8.93], [1.02, 3.591, 9.882], [10.077, 9.801, 9.413], [9.041, 0.451, 9.866], [10.428, 7.232, 11.289], [3.897, 1.613, 12.022], [7.638, 0.006, 9.174], [7.375, 7.865, 11.148], [4.732, 2.855, 12.607], [3.407, 5.007, 6.865], [8.854, 4.558, 8.793], [10.208, 5.797, 10.675], [5.357, 8.448, 6.303], [6.894, 7.478, 12.663], [4.016, 9.436, 6.645], [0.665, 4.399, 12.548], [8.147, 7.855, 6.154], [7.968, 3.675, 6.534], [6.979, 1.038, 6.826], [7.304, 10.127, 7.647], [3.376, 6.345, 16.585], [6.068, 5.424, 10.157], [3.764, 0.811, 15.774], [4.506, 4.257, 7.781], [0.11, 7.644, 7.766], [5.345, 5.358, 8.694], [6.45, 9.097, 10.797], [3.329, 9.028, 8.093], [9.567, 7.525, 5.386], [6.842, 2.643, 7.162], [8.759, 6.903, 14.549], [10.316, 2.82, 16.254], [0.544, 7.116, 12.844], [2.532, 1.113, 14.663], [2.955, 4.896, 10.726], [3.408, 7.444, 15.434], [6.958, 4.098, 10.551], [0.055, 4.252, 10.993], [9.032, 10.196, 14.02], [7.974, 4.948, 13.076], [10.957, 3.747, 23.533], [11.009, 9.377, 18.138], [1.856, 8.275, 19.009], [10.955, 10.437, 22.008], [5.706, 9.319, 21.72], [7.522, 5.38, 19.914], [5.714, 6.205, 19.24], [5.705, 6.597, 21.521], [5.706, 4.067, 21.711], [7.454, 3.748, 23.531], [7.543, 7.944, 16.764], [9.205, 9.322, 21.715], [5.738, 1.188, 19.301], [7.455, 5.186, 22.001], [10.958, 6.553, 23.473], [10.953, 1.304, 23.485], [7.542, 2.474, 18.93], [2.204, 9.317, 21.716], [0.539, 5.5, 19.749], [5.654, 9.398, 14.616], [2.205, 7.845, 23.105], [10.915, 10.666, 19.888], [3.804, 3.03, 16.338], [9.206, 4.072, 21.719], [7.76, 1.298, 15.846], [9.24, 0.25, 17.811], [6.439, 5.212, 17.575], [7.718, 6.075, 16.308], [5.713, 1.346, 21.524], [9.205, 6.599, 21.518], [3.952, 8.993, 23.535], [3.864, 0.626, 19.75], [3.985, 5.357, 19.954], [10.347, 9.057, 16.214], [7.635, 9.16, 18.276], [2.205, 2.598, 23.11], [9.224, 6.311, 19.387], [5.705, 7.846, 23.108], [5.131, 2.519, 17.965], [2.459, 3.082, 17.932], [10.958, 5.184, 22.002], [3.956, 6.55, 23.477], [2.21, 6.594, 21.519], [10.954, 8.994, 23.532], [3.955, 10.431, 22.007], [5.754, 0.396, 15.753], [7.455, 6.554, 23.476], [7.456, 8.995, 23.534], [9.206, 1.352, 21.524], [2.023, 1.523, 19.198], [2.207, 4.065, 21.715], [6.597, 7.93, 19.344], [3.957, 3.744, 23.532], [3.956, 5.183, 22.002], [9.205, 7.849, 23.103], [5.707, 2.6, 23.106], [3.958, 1.302, 23.476], [9.195, 1.482, 19.443], [2.202, 1.345, 21.527], [7.959, 3.949, 15.501], [5.274, 5.476, 11.601], [7.456, 10.437, 22.009], [9.919, 0.877, 15.77], [9.406, 8.224, 18.923], [0.712, 5.348, 14.816], [9.206, 2.599, 23.11], [7.49, 10.589, 19.906], [10.704, 2.736, 19.131], [7.46, 1.305, 23.484], [4.006, 4.933, 16.126], [3.1, 0.811, 13.192], [2.374, 6.455, 19.294], [10.032, 8.478, 14.417], [0.635, 4.091, 17.576], [7.261, 2.483, 14.88], [6.049, 10.4, 17.699], [6.466, 3.652, 12.412], [1.93, 5.866, 17.367], [9.827, 2.0, 13.813], [9.32, 5.484, 17.547], [4.126, 6.875, 17.983], [7.388, 1.945, 13.32], [6.29, 6.259, 14.736], [3.724, 5.427, 11.859], [1.163, 0.311, 14.871], [9.798, 3.926, 14.422], [6.909, 3.239, 17.202], [2.944, 5.883, 13.133], [4.725, 7.81, 13.881], [1.548, 0.487, 17.624], [5.732, 2.578, 15.452]]}, "run_times": ["melt and quench of 2 cells with the learned potential PET-MAD, 64 runs (163 atoms): 2,626 to 5,977 s each on 4 vCPUs (AMD EPYC, Intel Xeon).", "r²SCAN relaxation, 128 runs (163 atoms): 97 to 1,027 s each on 16 vCPUs (AMD EPYC, Intel Xeon).", "HSE06 single point, 4 runs (163 atoms): 608 to 987 s each on 16 vCPUs (AMD EPYC, Intel Xeon)."]}